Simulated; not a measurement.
{"formula": "Cu3CoCr8Se16", "space_group": "P-4m2", "property": "magnetic ground state among collinear orders", "method": {"name": "r²SCAN", "program": "dft", "known_error": "On metals of V to Ni other than oxides and halides in our tests, it told rightly whether a magnet has a net moment or is an antiferromagnet in 82 of 96, made strong magnets' net moments 14% too large on average, and gave moments to 13 of 22 that have no magnetic order. Its competing phases and elements may have used any of our builds. Put on one zero, their energies agreed within 0.13 meV per atom in nine of ten, but about one magnetic run in fifty ended in another state."}, "notes": ["The moments are spins alone, and a site's is that within a sphere whose radius is about 0.4 of its atom's shortest bond.", "A label such as Cu1 counts that element's sites, in the structure's order.", "The polarisation is averaged over about 0.1 eV.", "Moments that are too large can reverse the polarisation's sign, as they do in iron.", "In our tests r²SCAN made most magnetic metals' net moments too large, a few by over half. A weak moment can be several times too large, and even a large one may not be real.", "Without a U, r²SCAN can turn an insulating sulfide or selenide with moments into a metal, as r²SCAN did GaV₄S₈ in our tests, though most such metals had no gap in HSE06 either."], "caution": "Some of these results are doubtful; see the notes after them.", "structure": {"cell": {"a": 7.352, "c": 10.375}, "sites": [["Cu", "1a", 0, 0, 0], ["Cu", "2g", 0, 0.5, 0.2496], ["Co", "1c", 0.5, 0.5, 0.5], ["Cr", "4j", 0.2477, 0, 0.3746], ["Cr", "4k", 0.2499, 0.5, 0.8765], ["Se", "4j", 0.2346, 0, 0.6185], ["Se", "4j", 0.2645, 0, 0.1314], ["Se", "4k", 0.2354, 0.5, 0.6321], ["Se", "4k", 0.2643, 0.5, 0.1179]], "relaxed_in": "r²SCAN", "starting_structure": "a calculated one from the Materials Project"}, "values": {"magnetic_order": "ferrimagnetic", "kind_of_order_is_decided_in_this_method": false, "net_moment_μB_per_formula_unit": 19.16, "magnetisation_T": 0.4, "site_moments_μB": {"Cu1": -0.17, "Cu2": -0.13, "Co": -2.29, "Cr1": 2.85, "Cr2": 2.86, "Se1": -0.13, "Se2": -0.15, "Se3": -0.13, "Se4": -0.15}, "spin_polarisation_at_fermi_level_percent": 53, "list_of_orders": [{"order": "the ground state's order (spins opposed in none of the Cr1–Cr1 pairs at 3.62 Å, none of the Cr2–Cr2 pairs at 3.65 Å and all of the Co–Cr1 pairs at 4.32 Å)", "energy_meV_per_magnetic_atom": -0.9}, {"order": "parallel spins", "energy_meV_per_magnetic_atom": 0}, {"order": "spins opposed in half of the Cr1–Cr1 pairs at 3.62 Å, none of the Cr2–Cr2 pairs at 3.65 Å and 1/4 of the Co–Cr1 pairs at 4.32 Å", "energy_meV_per_magnetic_atom": 22}, {"order": "spins opposed in all of the Cr1–Cr1 pairs at 3.62 Å, none of the Cr2–Cr2 pairs at 3.65 Å and half of the Co–Cr1 pairs at 4.32 Å", "energy_meV_per_magnetic_atom": 36}]}, "ground_state": {"method": "r²SCAN", "program": "dft", "energy_above_hull_meV_per_atom": 2}, "notes_on_the_results": {"notes": ["By their coarse meshes of k-points, the list's energies can be several meV off.", "The magnetic order is undecided, since the lowest states are too close to rank with confidence. One of them has a net moment of 24.1 μB per formula unit, and the values are for another. Spins are parallel out to 3.71 Å, and opposed in all of the Co–Cr2 pairs at 4.32 Å and in all of the Co–Cr1 pairs at 4.32 Å.", "This is the lowest state found from 66 collinear starts. The list's distances and energies, per Co or Cr atom, are from rougher runs with fewer k-points, on the structure relaxed from parallel spins. With the two compared states relaxed and with the full k-points, this state lies 2.5 meV per Co or Cr atom below parallel spins. The list leaves out further states, from +23 up."]}}